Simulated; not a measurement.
{"step": "H in the O vacancy + H on a nearby anion → the vacancy + H₂, in a cell of charge +2", "site": "a vacancy of O", "place": "5.0 Å into the amorphous Al₂O₃ from interface 1, amorphous HfO₂ under amorphous Al₂O₃", "stack": "amorphous HfO₂ on amorphous Al₂O₃", "series": ["the reactions of one O vacancy (at O63, a vacancy of O) in a stack of amorphous HfO₂ on amorphous Al₂O₃, by the reagent", "the step H in the O vacancy + H on a nearby anion → the vacancy + H₂, in a cell of charge +2, at the O vacancy of amorphous Al₂O₃ in a stack of amorphous HfO₂ on amorphous Al₂O₃, by its depth at interface 1, amorphous HfO₂ under amorphous Al₂O₃"], "model": "The clean cell has 250 atoms and is 11.0 × 11.0 Å in the plane. It repeats 12 Å of amorphous HfO₂ and 11 Å of amorphous Al₂O₃, with no vacuum. The periodic stack has 12 Å of amorphous HfO₂ and 11 Å of amorphous Al₂O₃, with two abrupt interfaces and no hydrogen. Both glasses were melted and quenched together, with walls to keep their cations from mixing, on the learned potential NEP89, and then annealed on the learned potential PET-MAD, while a restraint kept the layers from polarising along the normal. This one was chosen from 8 that r²SCAN relaxed, by their energies, gaps, built-in fields and odd coordinations. r²SCAN aged it by keeping whichever of 210 local disturbances lowered it, and relaxed its atoms and its period at a fixed area. It is one model of many possible local structures.", "method": "Plane-wave PAW DFT in our DFT code, with waves that fade out about a cutoff of 510 eV and end at 561, the one k-point (¼, ¼, ¼) and 0.01 eV of Gaussian smearing. A model of springs sketched routes for this step, with its possible partners and the sides from which they meet. A learned potential followed those, and proposed 4 routes. The meta-GGA r²SCAN took a single point at each one's top, and relaxed the ends of the lowest 3, with all atoms free in a fixed lattice. It ran a climbing-image nudged elastic band of five inner images on 2 of them, and the one with about the lowest top is given, with a preference for the named bonds and for low ends. The screened hybrid HSE06 then relaxed that route's ends and band again. The values in the double range-separated hybrid HISS are single points on HSE06's structures. A charge's periodic images are removed by this study's own solution of Komsa and Pasquarello's model for layered dielectrics. A band edge is the bulk's in the same functional, lined up by the potential in its layer. Every functional's start, top and end were solved with a search for lower electronic states. This is one step at one site of one model, and another mechanism can be lower. The energies have no vibrations, tunnelling or temperature.", "known_errors": "Against 10 measured activation energies of H₂'s reaction with dangling bonds and of the H's loss, with zero-point terms, HSE06 was 0.35 eV off on average (16% of their size). That missed our marks, but beat predicting no change between like cases. The others' mean misses were: HISS 0.36 eV (17%), r²SCAN 0.39 eV (18%). At the Si and Ge of a channel, its barriers counted from H₂ in the gas were on average 0.33 eV too low (21%), and its energies to free an H atom 0.48 eV too high (18%). Some of the measured barriers count from H₂ dissolved in the oxide, which could move that first error by 0.1 eV (6%) either way. Those are all in Si, SiGe, SiC or SiO₂, and no other material's, passivant's or step's energy was checked. In 162 cases drawn at random, a wider search from another seed found a top over 0.1 eV lower in r²SCAN for 11, by up to 1.05 eV (65% of its barrier). In 124 cases, VASP's r²SCAN barrier on the same structures differed by 0.01 eV on average (0.9%).", "notes": ["In HSE06 O183 has left its own site at the end, and lies 1.0 Å from the vacancy's. So the vacancy has moved, and the energies that use the end include that move."], "conventions": "The reaction energy is the end's less the start's. Each is this route's own local minimum, with the reactants or the products side by side, and their lowest form can lie well under it. Atoms keep their numbers in the clean stack, but for added ones and the site's own H, which follow those, and z runs across the layers. Each near atom is given in one periodic image, so a bond may cross the cell's edge. An IAO charge is an atom's charge in our DFT code's intrinsic atomic orbitals. This thin cell's gap is wider than the bulk's, so it can hold a carrier on atoms that it would leave in a thick layer.", "bonds_in_HSE06": {"broken": ["O115–Al126", "Al128–H251", "O183–H252"], "formed": ["Al128–O183", "H251–H252"]}, "barrier_eV": {"HSE06": 1.26, "HISS": 1.25, "r²SCAN": 1.18}, "reverse_barrier_eV": {"HSE06": 0.31, "HISS": 0.35, "r²SCAN": 0.3}, "reaction_energy_eV": {"HSE06": 0.95, "HISS": 0.9, "r²SCAN": 0.88}, "agreement_of_the_functionals": {"spread_of_the_barrier": "0.08 eV, or 6% of HSE06's barrier", "all_give_the_reaction_energy_one_sign": true}, "paths": {"HSE06": {"distance_along_it_angstrom": [0.0, 0.98, 1.95, 3.03, 3.97, 4.64, 5.21], "uncorrected_energy_eV": [0.0, 0.44, 0.71, 1.02, 1.29, 1.11, 1.0], "lengths_angstrom": {"O115–Al126": [2.2, 2.23, 2.32, 2.42, 2.61, 2.68, 2.8], "Al128–O183": [3.38, 3.21, 3.04, 2.91, 2.58, 2.2, 1.99], "Al128–H251": [1.92, 1.87, 1.89, 2.05, 2.38, 2.45, 2.54], "Al160–H251": [2.51, 2.69, 2.88, 3.03, 3.13, 3.34, 3.54], "O183–H252": [1.01, 0.97, 0.97, 1.01, 1.31, 1.65, 1.8], "H251–H252": [3.39, 2.88, 2.15, 1.3, 0.9, 0.78, 0.77]}}, "r²SCAN": {"distance_along_it_angstrom": [0.0, 0.97, 2.08, 2.92, 3.91, 4.69, 5.31], "uncorrected_energy_eV": [0.0, 0.44, 0.84, 1.02, 1.23, 1.05, 0.93], "lengths_angstrom": {"O115–Al126": [2.19, 2.23, 2.3, 2.35, 2.57, 2.66, 2.79], "Al128–O183": [3.37, 3.2, 3.03, 2.95, 2.65, 2.21, 1.99], "Al128–H251": [1.91, 1.86, 1.93, 2.04, 2.36, 2.46, 2.54], "Al140–H251": [1.75, 1.71, 1.68, 1.7, 1.72, 1.81, 1.83], "Al160–H251": [2.52, 2.69, 2.9, 2.99, 3.11, 3.37, 3.54], "O183–H252": [1.02, 0.97, 0.97, 1.01, 1.33, 1.67, 1.81], "H251–H252": [3.4, 2.89, 1.96, 1.31, 0.89, 0.77, 0.76]}}}, "hydrogen's_vibrations_in_r²SCAN": {"moving_atoms_with_all_others_held": ["H251", "H252"], "harmonic_modes_per_cm": {"start": [905, 955, 1003, 1296, 1408, 2626], "top": [214, 619, 1095, 1289, 1636, 2440], "end": [619, 669, 705, 1099, 1353, 4027]}, "note": "The top's unstable mode needs atoms that are held here, so it isn't among these, and the top's zero-point term keeps a mode too many.", "zero_point_energy_to_add_eV": {"barrier": {"H": -0.056, "D": -0.039}, "reverse_barrier": {"H": -0.073, "D": -0.052}, "reaction_energy": {"H": 0.017, "D": 0.012}}}, "rates": {"about": "Estimates as (kT/h) exp(−barrier/kT), with any zero-point term above, and with no entropy or tunnelling. They are for atoms that already lie as at that end, so the supply of a reactant isn't in them. A barrier under 0.15 eV has none, nor has a path with no top between its ends, or an end that is held or that lies over a dip. The isotope ratio is from the harmonic partition functions of the modes above. An error of 0.1 eV is a factor of 18 at 125 °C, and of 6 at 400 °C.", "forward at 125 °C": {"log10_per_second": {"HSE06": -2.3, "HISS": -2.2, "r²SCAN": -1.3}, "spread_in_decades": 1.0, "rate_over_that_with_D_for_every_moving_H": 1.3}, "forward at 400 °C": {"log10_per_second": {"HSE06": 4.1, "HISS": 4.2, "r²SCAN": 4.7}, "spread_in_decades": 0.6, "rate_over_that_with_D_for_every_moving_H": 1.1}, "reverse at 125 °C": {"log10_per_second": {"HSE06": 9.9, "HISS": 9.4, "r²SCAN": 10.0}, "spread_in_decades": 0.6, "rate_over_that_with_D_for_every_moving_H": 1.8}, "reverse at 400 °C": {"log10_per_second": {"HSE06": 11.4, "HISS": 11.1, "r²SCAN": 11.4}, "spread_in_decades": 0.3, "rate_over_that_with_D_for_every_moving_H": 1.4}}, "electrons_in_HSE06": {"gap of amorphous HfO₂, eV": 5.55, "start": {"iao_charges": {"H251": -0.27, "H252": 0.38, "Al140": 1.3, "Al160": 1.34, "Al128": 1.23, "O183": -0.79}}, "top": {"iao_charges": {"H251": -0.13, "H252": 0.21, "Al140": 1.35, "Al160": 1.35, "Al128": 1.32, "O183": -0.88}}, "end": {"iao_charges": {"H251": 0.07, "H252": 0.06, "Al140": 1.4, "Al160": 1.35, "Al128": 1.31, "O183": -0.91}}}, "ends_in_HSE06": {"start": [{"atom": "H251", "bonds_angstrom": {"Al140": 1.748, "Al128": 1.916}, "bond_angles_degrees": [128.8]}, {"atom": "H252", "bonds_angstrom": {"O183": 1.011}}, {"atom": "Al140", "bonds_angstrom": {"O228": 1.713, "O116": 1.719, "H251": 1.748, "O78": 1.84}, "bond_angles_degrees": [92.5, 100.3, 102.0, 108.3, 114.7, 139.1]}, {"atom": "Al160", "bonds_angstrom": {"O45": 1.773, "O223": 1.776, "O183": 1.795, "O200": 1.797}, "bond_angles_degrees": [87.3, 92.0, 96.1, 101.6, 127.1, 160.0]}, {"atom": "Al128", "bonds_angstrom": {"O176": 1.788, "O55": 1.798, "O240": 1.859, "H251": 1.916, "O241": 1.934}}, {"atom": "O183", "bonds_angstrom": {"H252": 1.011, "Al165": 1.758, "Al160": 1.795}, "bond_angles_degrees": [100.5, 114.5, 137.2]}], "end": [{"atom": "H251", "bonds_angstrom": {"H252": 0.765, "Al140": 1.829}, "bond_angles_degrees": [78.2]}, {"atom": "H252", "bonds_angstrom": {"H251": 0.765}}, {"atom": "Al140", "bonds_angstrom": {"O228": 1.692, "O116": 1.694, "O78": 1.78, "H251": 1.829}, "bond_angles_degrees": [79.4, 83.5, 102.0, 109.2, 110.3, 147.8]}, {"atom": "Al160", "bonds_angstrom": {"O183": 1.722, "O223": 1.757, "O45": 1.765, "O200": 1.79}, "bond_angles_degrees": [89.8, 101.7, 110.9, 114.4, 119.0, 122.1]}, {"atom": "Al128", "bonds_angstrom": {"O55": 1.815, "O240": 1.832, "O176": 1.846, "O241": 1.991, "O183": 1.992}}, {"atom": "O183", "bonds_angstrom": {"Al160": 1.722, "Al165": 1.787, "Al128": 1.992}, "bond_angles_degrees": [97.0, 117.1, 135.9]}]}, "near_atoms_in_HSE06_angstrom": {"start": {"H252": [-1.6, -2.11, 1.53], "H251": [0.36, 0.17, -0.04], "O183": [-0.71, -1.62, 1.57], "Al140": [-0.2, -0.18, -1.66], "Al165": [0.2, -2.49, 0.34], "Al128": [2.12, 0.01, 0.69], "Al160": [-0.83, 0.07, 2.17], "O78": [-0.3, -1.99, -1.31], "O240": [1.81, -1.82, 0.56], "O119": [-1.36, 2.46, 0.05], "O116": [-1.22, 1.11, -2.17], "O223": [-2.39, 0.32, 1.35], "O176": [2.85, 0.5, -0.87], "O195": [1.68, 2.26, 0.84], "Al153": [-0.07, 2.78, 1.21], "O55": [1.82, 0.3, 2.44], "O228": [1.03, -0.16, -2.85], "O45": [-0.37, 1.73, 2.57], "Al152": [-0.71, 2.76, -1.62], "O191": [1.14, 2.56, -1.87], "O205": [-3.29, -1.44, -0.65], "Al133": [2.63, 2.51, -0.76], "Al124": [2.81, -0.2, -2.68], "O200": [-0.57, -0.33, 3.9], "Al138": [-3.64, -0.99, 1.06], "O115": [-0.11, -4.12, 0.76], "Al168": [0.09, -3.23, -2.54], "Al125": [2.31, 2.24, 2.65], "O241": [3.93, -0.17, 1.35], "O76": [-2.95, -2.89, 1.2], "Al171": [3.1, -0.89, 3.01], "Al129": [0.01, 1.4, 4.46], "Al163": [4.7, 0.48, -0.19], "O235": [-2.95, -2.6, 3.71], "Al139": [-2.93, -4.09, 2.67], "Al126": [1.17, -5.43, 1.98]}, "top, those over 0.1 Å from the start": {"H252": [0.0, 0.0, 0.0], "H251": [0.38, 0.53, -0.61], "O183": [-0.27, -0.79, 1.01], "Al140": [-0.33, -0.2, -1.98], "Al165": [0.12, -2.31, 0.27], "Al128": [2.21, -0.12, 0.76], "Al160": [-0.93, 0.22, 2.21], "O78": [-0.33, -1.93, -1.45], "O240": [1.85, -1.87, 0.45], "O116": [-1.3, 1.16, -2.29], "O223": [-2.52, 0.35, 1.48], "O55": [1.93, 0.32, 2.47], "O228": [1.01, -0.13, -3.0], "O45": [-0.36, 1.83, 2.63], "Al138": [-3.59, -1.1, 1.11], "O115": [-0.31, -3.87, 0.77], "O76": [-3.1, -2.92, 1.18], "Al126": [1.25, -5.5, 2.07]}, "end, those over 0.1 Å from the start": {"H252": [0.17, 0.56, -0.52], "H251": [0.62, 0.89, -1.04], "O183": [0.08, -0.55, 0.9], "Al140": [-0.41, -0.21, -2.08], "Al165": [0.18, -2.21, 0.24], "Al128": [2.03, -0.13, 0.81], "Al160": [-0.84, 0.25, 2.12], "O78": [-0.34, -1.88, -1.47], "O240": [1.92, -1.93, 0.46], "O116": [-1.33, 1.2, -2.3], "O176": [2.72, 0.48, -0.78], "Al153": [-0.05, 2.92, 1.25], "O55": [1.95, 0.35, 2.56], "O228": [0.99, -0.11, -3.02], "O45": [-0.35, 1.87, 2.63], "O200": [-0.55, -0.36, 3.77], "Al138": [-3.61, -1.11, 1.1], "O115": [-0.37, -3.74, 0.72], "O76": [-3.15, -2.92, 1.17], "Al126": [1.3, -5.51, 2.11]}}, "other_routes_in_r²SCAN": ["Its top lies 0.37 eV over the given one's."], "run_times": ["r²SCAN relaxation in our DFT code (250 atoms): 68 s on 16 vCPUs (AMD EPYC).", "r²SCAN single point with a search for lower states in our DFT code, 4 runs (250 to 251 atoms): 233 to 527 s each on 16 vCPUs (AMD EPYC, Intel Xeon, Intel Xeon 6975P-C).", "sketches of the reaction's routes from a model of springs: 5 s on 2 vCPUs (AMD EPYC).", "searches for saddles and their ends with a learned potential, and not DFT (251 atoms): 59 s on one shared H100.", "r²SCAN single point in our DFT code, 4 runs (251 atoms): 63 to 179 s each on 16 vCPUs (AMD EPYC, Intel Xeon).", "r²SCAN relaxation of a reaction's end in our DFT code, 6 runs (251 atoms): 109 to 317 s each on 16 vCPUs (AMD EPYC, Intel Xeon, Intel Xeon 6975P-C).", "r²SCAN elastic band in our DFT code, 2 runs (251 atoms): 1,681 to 2,112 s each on 16 vCPUs (Intel Xeon).", "HSE06 relaxation in our DFT code (250 atoms): 497 s on 16 vCPUs (AMD EPYC).", "HSE06 single point with a search for lower states in our DFT code (250 atoms): 50 s on one H200.", "HSE06 relaxation of a reaction's end in our DFT code, 2 runs (251 atoms): 17 to 30 s each on one H100.", "HSE06 elastic band in our DFT code (251 atoms): 122 s on one H100.", "HSE06 single point with a search for lower states in our DFT code, 3 runs (251 atoms): 49 to 51 s each on one H100.", "HISS single point with a search for lower states in our DFT code, 3 runs (251 atoms): 65 to 71 s each on one H100.", "HISS single point with a search for lower states in our DFT code (250 atoms): 88 s on one H200.", "r²SCAN displacements of hydrogen in our DFT code, 3 runs (251 atoms): 413 to 1,170 s each on 16 vCPUs (AMD EPYC, Intel Xeon)."]}